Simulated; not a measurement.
{"property": "adsorption energy", "adsorbate": "CHF3", "adsorbate_name": "trifluoromethane", "adsorbate_formula": "CHF3", "surface": "bare Ru(0001)", "series": ["Adsorption of the fluoromethanes on bare Ru(0001), changing the number of F", "Adsorption of compounds of C on bare Ru(0001), changing the ligands", "Adsorption of CHF3 on the close-packed faces of bare metals, changing the metal", "Adsorption of CHF3 on the metals, nitrides and oxides that meet in selective deposition, changing the surface", "Adsorption of CHF3 on Ru(0001), changing how the surface is ended"], "definition": "The energy of the slab with one adsorbate, less those of the relaxed clean slab and the free adsorbate, so that a negative one means binding. It has no zero-point, thermal or spin–orbit term.", "method": "Plane-wave PAW DFT, with a dipole correction and Gaussian smearing of 0.2 eV, extrapolated to none. r²SCAN+rVV10 relaxed the slabs at a cutoff of 570 eV with a shifted 2×2 mesh, and their energies are single points with a shifted 3×3 mesh. rev-vdW-DF2 and vdW-DF2 each relaxed the lowest structure and its references again, with no search of its own (so a looser form may be lower in it) and with the slab scaled to its own lattice, at 510 eV (570 for vdW-DF2). The free adsorbate is in a box, at Γ with 0.01 eV of smearing. The DFT code's cutoffs are the middle of a smooth edge, and its single points have its search for lower electronic states. The slab's runs have no spin.", "slab": "The slab was cut from the bulk crystal, with 4 atomic layers. The lowest 2 are held at the bulk's places. Its cell has 64 Ru, and one adsorbate on one side, which is 0.99 per nm².", "search": "The learned potential PET-MAD with D3 and another learned potential proposed poses from 208 starts and 48 further moves. DFT took a few steps in 10 trials, and went on to relax 4. The search was for the whole molecule, and didn't look for its reactions, whose products may lie much lower. Starts were put in contact, so a barrier may lie between the gas and a structure here.", "known_errors": "Against 16 measured energies of NH₃ and small organic molecules on Cu, Ag, Au and Pt, r²SCAN+rVV10 failed our check. It missed them by 0.22 eV on average (31% of their mean), always binding too strongly, and changes between like cases by 0.22 eV (42%). The other methods' errors in the energies were 11% in rev-vdW-DF2, 34% in vdW-DF2 and 55% in RPBE (4 cases). None of those adsorbates had F. Against the RPA on its own structures, on Cu, Ru, Mo and TiN, r²SCAN+rVV10 bound molecules more strongly by 0.42 eV on average (44%, in 38 cases), and atoms and radicals by 0.45 eV (12%, in 17). rev-vdW-DF2 did so by 21% and 13%. In 70 random cases, two searches that were at least as thorough as this one differed by over 0.05 eV in five (by up to 1.2 eV, or about 50%), and in a sixth only one of them found a minimum with the molecule whole. So a lower structure is missed in a few per cent or more. In 25 cases, 1.3 to 2 times the area moved the energy by 0.02 eV on average (1%), and 0.19 at most. On ten metallic faces two more held layers moved CO's and O's energies by 0.06 eV on average (2%), and by 0.13 at most.", "adsorption_energy_eV": {"r²SCAN+rVV10": -0.28, "rev-vdW-DF2": -0.17, "vdW-DF2": -0.18}, "agreement": "The 3 functionals agree on the sign. They span 0.11 eV, or 39% of r²SCAN+rVV10's value.", "in_r²SCAN+rVV10": {"geometry": {"about": "A bond here is a distance within 0.4 Å of the sum of two covalent radii, or 0.3 Å with H.", "binding": "No atom of it is within bonding distance of the surface, and it has no ordinary hydrogen bond.", "pair_that_comes_nearest_to_a_bond_ang": {"adsorbate F to surface Ru": 2.97}, "height_of_its_lowest_F_over_the_outermost_Ru_ang": 2.97, "its_most_changed_bonds_free_and_adsorbed_ang": {"C–F": [[1.338, 1.33], [1.338, 1.346], [1.339, 1.347]], "C–H": [[1.091, 1.093]]}, "largest_move_in_the_slab_but_for_H_ang": {"Ru": 0.01}, "shortest_distance_to_its_periodic_images_ang": 8.61}, "parts_of_the_energy_eV": {"straining_the_slab": 0.0, "straining_the_adsorbate": 0.0, "joining_the_two_in_those_shapes": -0.28}, "rVV10's_term_within_the_whole_eV": -0.2, "bader_charges_e": {"net_on_the_adsorbate's_atoms": -0.06}, "dipole_of_the_free_adsorbate_debye": 1.56, "work_function_clean_and_covered_eV": [5.15, 5.1], "d_band_centre_of_the_clean_site_from_the_fermi_level_eV": {"Ru": -1.59}, "vibrations": {"about": "Harmonic and unscaled. The slab is fixed. Modes against the surface are rough, and those under 100 cm⁻¹ aren't listed.", "free_per_cm": [3102, 1376, 1375, 1133, 1128, 1125, 696, 503, 503], "adsorbed_per_cm": [3069, 1361, 1359, 1151, 1098, 1073, 690, 502, 500], "change_of_zero_point_energy_on_adsorption_eV": 0.01}, "structure": {"about": "In Å, from the slab's nearest atom, with z along the outward normal.", "cell_ang": [[10.788, 0.0, 0.0], [-5.394, 9.343, 0.0], [0.0, 0.0, 23.0]], "adsorbate": ["C -0.08 -1.51 3.38", "H 0.78 -2.02 2.95", "F -0.05 -1.51 4.71", "F -1.22 -2.10 2.98", "F -0.13 -0.23 2.96"], "nearest_atoms_of_the_slab": ["Ru 0.00 0.00 0.00", "Ru -1.35 -2.35 0.00", "Ru 1.36 -2.35 -0.01", "Ru -2.71 0.00 -0.01", "Ru 0.00 -4.68 -0.01", "Ru 2.70 -0.01 -0.01", "Ru -1.35 2.33 -0.01", "Ru -4.05 -2.34 -0.01", "Ru 1.35 2.33 -0.01", "Ru -2.70 -4.68 -0.01"]}}, "as_the_other_functionals_relaxed_it": {"rev-vdW-DF2": {"lattice_longer_by_percent": 0.5, "distance_from_its_F_to_Ru_ang": 3.35}, "vdW-DF2": {"lattice_longer_by_percent": 3.6, "distance_from_its_F_to_Ru_ang": 3.44}}, "orbital_levels_from_the_vacuum_eV": {"about": "An empty level within 1.2 eV of the vacuum is left out.", "r²SCAN+rVV10": {"free_adsorbate": {"highest_filled": -9.95}}}, "runs_below": "They are those on the slab with its adsorbate, and any that ran out of memory. The references' had like inputs, and are left out with their warnings. The first steps were stopped after six on purpose, which the DFT code can call a failure.", "run_times": ["relaxations with a learned potential, and not DFT (69 atoms): 17 s on one shared H100.", "search for poses with the learned potential PET-MAD-S 1.6.0 and D3 (69 atoms): 901 s on 16 vCPUs (AMD EPYC).", "r²SCAN+rVV10 first steps from several poses in the DFT code, 3 runs (69 atoms): 448 to 904 s each on 8 vCPUs (AMD EPYC).", "r²SCAN+rVV10 relaxation, 3 runs (69 atoms): 306 to 408 s each on 8 vCPUs (AMD EPYC).", "r²SCAN+rVV10 forces at displaced structures, for vibrations, in the DFT code (69 atoms): 2,197 s on 8 vCPUs (AMD EPYC).", "r²SCAN+rVV10 single point (69 atoms): 426 s on 8 vCPUs (AMD EPYC).", "rev-vdW-DF2 relaxation (69 atoms): 234 s on 8 vCPUs (AMD EPYC).", "rev-vdW-DF2 single point (69 atoms): 108 s on 8 vCPUs (AMD EPYC).", "vdW-DF2 relaxation (69 atoms): 438 s on 8 vCPUs (AMD EPYC).", "vdW-DF2 single point (69 atoms): 149 s on 8 vCPUs (Intel Xeon)."]}